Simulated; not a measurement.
{"formula": "Ba2AgGa3Ge4", "space_group": "P-4m2", "property": "Bader charges", "method": {"name": "r²SCAN, with Bader's analysis of the density", "program": "our DFT code", "known_error": "In our tests on over 100 crystals, our DFT code's and VASP's mean charges of an element differed by 0.01 e in the median, and by about 0.3 e at most, in perchlorates, where our DFT code's match a calculation with all the electrons."}, "notes": ["Sites are numbered by element in the order of the structure's list, and are given only where an element's atoms differ by 0.05 e or more.", "A Bader charge is not an oxidation state: in a salt it's usually smaller, and in an alloy it also counts how the atoms share the space.", "Our own script averages the atoms' charges, and gives any maximum of the density on a bond between two like atoms of a non-metal or metalloid to those atoms.", "Electrons between the atoms, as in an electride, count as an atom's unless the density has a maximum there."], "structure": {"cell": {"a": 4.709, "c": 10.312}, "sites": [["Ba", "2g", 0, 0.5, 0.2486], ["Ag", "1a", 0, 0, 0], ["Ga", "1b", 0.5, 0.5, 0], ["Ga", "2g", 0, 0.5, 0.6221], ["Ge", "1c", 0.5, 0.5, 0.5], ["Ge", "1d", 0, 0, 0.5], ["Ge", "2g", 0, 0.5, 0.8702]], "relaxed_in": "r²SCAN", "starting_structure": "a calculated one from the Alexandria database"}, "values": {"mean_charges_e": {"Ba": 1.27, "Ag": -0.3, "Ga": 0.04, "Ge": -0.59}, "charges_of_unlike_sites_e": {"Ge1": -0.55, "Ge2": -0.54, "Ge3": -0.63}, "mean_basin_volumes_Å3": {"Ba": 26.0, "Ag": 21.8, "Ga": 19.4, "Ge": 24.2}}, "ground_state": {"method": "r²SCAN", "program": "our DFT code", "energy_above_hull_meV_per_atom": 62, "magnetic_order": "none"}, "run_times": {"this_property": ["Our DFT code, r²SCAN single point with Bader charges (10 atoms, 384 k-points): 42 s on 4 vCPUs (AMD EPYC)."]}}